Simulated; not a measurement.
{"material": "amorphous SiO₂/largely crystalline HfO₂ with an oxide layer of 75% Sc and 25% In", "family": "dipole layers between amorphous silica and largely crystalline hafnia", "design": {"dopant": "Sc", "codopant": "In", "share": 25}, "added_cations_1e14_per_cm2": {"In": 1.81, "Sc": 5.44}, "method": "Learned potentials made this structure. NEP89 quenched the two films, and PET-MAD relaxed them, and then, with every mass set to 25 u, melted the middle of the stack at 5000 K, held it at 3200 K for 4.5 ps, cooled it to 1400 K in 9 ps and then to 100 K, and relaxed it. r²SCAN at 500 eV (PAW, Γ point, dipole correction) then relaxed it for up to 12 steps, towards 0.12 eV/Å. Atoms tagged 0 stayed where the potentials put them, and those tagged 2 moved as one body. The undoped stacks' and crystalline oxides' values were calculated beforehand in the DFT code, with the same PAW files. A threshold shift is the vacuum step of a blank, which is the same stack with a layer of HfO₂, less this stack's.", "check_against_measurements": "This method missed its check: for six elements, differences between mean shifts were 0.32 V off, where 0.25 was allowed and predicting no change gives 0.44. That supports a large change's direction, and not its size. The other quantities are unchecked. No measured shift was compared for In. Measured with Sc alone, in other stacks: −0.05 V for a whole film of its oxide, with fixed charge taken out (Adachi et al., ECS Transactions 11(4), 157, 2007).", "limits": "There is no silicon channel, gate metal or fixed charge, and the layer was put at the interface by hand. The potentials have no explicit long-range electrostatics. PET-MAD's energies favour large dipoles more than r²SCAN's do, so it probably exaggerates differences between layers. The slab's free faces can set its gap. The melt's height is fixed by an assumed volume for each oxide, which the added thickness mostly repeats.", "note": "This is one small glass. Its step scatters from glass to glass by 0.6 to 1.2 V, depending on the layer, so only the mean of many is a prediction. A state's shares are as the DFT code divides it among the atoms, and another division would give other shares.", "zero_of_the_shifts": "The blank only adds HfO₂ to HfO₂, which should shift nothing, yet its vacuum step lies 0.26 ± 0.05 V from that of the stack with no layer, for an unknown cause. So the zero of these shifts is unsure by about that much, and those from the blank were mostly more negative than the measured ones. This layer's mean shift is negative from the blank and positive from the stack with no layer, so the calculation doesn't show which way it moves a threshold.", "threshold_shift_of_all_cells_V": {"mean": -0.006, "standard_error": 0.071, "cells": 124, "mean_from_the_stack_with_no_layer": 0.261}, "r2SCAN": {"vacuum_step_hafnia_less_silica_eV": -0.281, "slab_gap_eV": 2.863, "highest_filled_state_shares": {"O": 0.95, "Si": 0.0, "Hf": 0.05, "In": 0.0, "Sc": 0.0}, "lowest_empty_state_shares": {"O": 0.53, "Si": 0.06, "Hf": 0.02, "In": 0.36, "Sc": 0.03}, "threshold_shift_V": -1.244, "largest_force_left_eV_per_angstrom": 1.347, "dopants": {"In": {"effective_coordination_number": 3.98, "oxygen_bond_angstrom": 2.068, "share_of_its_oxygens_on_Si": 0.75, "share_of_its_oxygens_on_Hf": 0.25}, "Sc": {"effective_coordination_number": 4.84, "oxygen_bond_angstrom": 2.081, "share_of_its_oxygens_on_Si": 0.35, "share_of_its_oxygens_on_Hf": 0.73}}, "Si_O_Si_bridges": 40, "oxygens_on_one_Si": 16, "O_O_bonds": 0}, "structure_from_the_learned_potentials": {"cell_angstrom": [10.5, 10.5, 29.0], "elements": "O Si Si O O O Si O O O O Si O Si Si O Si Si O O O Si Si O O O O O O O O O Si O O O Si Si O O O Si O O O O Si O Si O Si O O O O Si O O Si Si O O Si Si O O Si O Si O O O Hf O O Hf O O Hf O O O Hf Hf Hf O O Hf O O Hf O O Hf O O O Hf O O O O O O Hf Hf O O O O O O O O O O O Hf Hf O O O O O O Hf Hf O O Hf O O Hf Hf Hf O O O O Hf O Hf Hf Hf O O In O O Sc O O Sc O Sc O O Sc Sc O O In Sc O", "tags": "11011110011110101111101110110111100101000000001100000110011111001001000012212211222112212211122211111112211121121222122111212212221122222111122111111111111111111111", "positions_angstrom": [[1.549, 2.535, 9.505], [2.084, 8.544, 9.456], [0.545, 3.571, 8.9], [0.936, 1.938, 12.434], [10.395, 4.54, 10.131], [2.15, 6.252, 18.025], [5.171, 1.894, 11.811], [4.433, 6.752, 5.313], [5.133, 9.379, 5.809], [8.905, 9.021, 10.632], [4.851, 5.452, 9.551], [9.458, 5.619, 10.852], [8.619, 7.932, 14.579], [8.955, 9.348, 6.95], [5.514, 9.466, 12.027], [5.259, 4.156, 5.369], [10.142, 8.337, 11.479], [9.629, 5.607, 16.546], [9.044, 0.908, 13.205], [5.181, 1.571, 10.206], [8.2, 5.071, 11.91], [8.358, 6.497, 8.203], [3.493, 9.609, 13.974], [6.233, 3.1, 12.162], [3.62, 2.192, 12.138], [4.256, 7.725, 7.751], [8.787, 6.533, 9.731], [9.985, 6.733, 11.901], [6.817, 6.023, 8.127], [3.954, 9.188, 12.479], [5.789, 0.544, 12.53], [10.405, 7.097, 16.656], [5.928, 0.3, 9.503], [9.848, 2.943, 7.926], [9.446, 10.3, 8.164], [6.601, 8.574, 12.806], [4.066, 5.213, 5.747], [9.882, 1.58, 12.051], [5.896, 3.523, 7.779], [5.955, 1.586, 5.854], [10.474, 4.151, 5.636], [6.244, 3.152, 6.234], [1.408, 8.662, 7.987], [2.59, 8.597, 5.746], [10.284, 9.016, 6.024], [8.441, 7.936, 7.524], [7.545, 3.604, 11.384], [10.097, 0.735, 10.617], [6.064, 0.06, 6.468], [7.864, 3.404, 6.047], [1.165, 8.214, 6.454], [2.559, 4.74, 5.3], [1.379, 4.453, 7.803], [7.528, 0.575, 9.681], [3.384, 0.713, 14.307], [1.242, 4.994, 6.251], [0.971, 6.608, 6.282], [2.758, 7.016, 9.52], [10.211, 8.561, 17.58], [9.003, 10.401, 9.726], [5.623, 9.468, 10.407], [7.155, 4.033, 9.889], [9.262, 3.897, 6.711], [3.867, 6.323, 8.54], [2.805, 9.937, 9.868], [5.434, 0.229, 7.967], [4.122, 8.143, 6.152], [0.918, 8.395, 10.561], [6.134, 4.733, 8.841], [9.126, 5.378, 7.353], [7.634, 10.082, 6.31], [3.843, 5.244, 7.346], [5.229, 4.654, 15.976], [5.54, 7.583, 21.884], [5.539, 10.307, 21.69], [0.471, 2.574, 17.479], [9.04, 7.583, 21.882], [7.292, 5.097, 23.645], [0.318, 8.042, 14.708], [6.962, 8.67, 19.858], [9.042, 10.306, 21.691], [0.289, 2.656, 23.695], [9.04, 3.804, 23.272], [9.179, 4.791, 19.691], [5.65, 10.037, 19.566], [3.789, 5.098, 23.645], [9.038, 2.332, 21.882], [3.89, 7.325, 18.06], [3.789, 7.906, 23.697], [7.29, 2.655, 23.7], [7.26, 7.354, 18.487], [3.783, 1.201, 16.728], [6.035, 0.575, 17.761], [9.041, 9.053, 23.274], [0.29, 7.905, 23.697], [0.291, 10.348, 23.648], [5.42, 3.232, 18.034], [2.029, 4.934, 19.519], [0.283, 4.493, 16.706], [1.652, 0.974, 18.202], [7.322, 6.089, 20.082], [2.791, 9.024, 17.433], [8.62, 8.555, 17.683], [0.289, 5.098, 23.645], [2.041, 3.803, 23.272], [5.536, 4.68, 19.63], [1.221, 1.854, 15.643], [5.728, 5.787, 17.938], [7.29, 10.346, 23.647], [3.839, 0.866, 19.944], [4.564, 9.168, 15.067], [9.042, 5.057, 21.688], [0.252, 3.538, 19.371], [2.041, 10.306, 21.69], [5.541, 5.057, 21.689], [5.541, 2.332, 21.885], [4.012, 8.785, 19.591], [5.541, 3.804, 23.272], [7.29, 6.468, 22.172], [7.019, 10.112, 15.193], [3.737, 3.671, 19.949], [9.049, 2.131, 17.6], [2.041, 2.332, 21.882], [2.022, 9.19, 14.489], [3.79, 2.656, 23.698], [3.79, 1.217, 22.173], [7.252, 2.071, 18.393], [7.291, 7.905, 23.699], [2.039, 5.057, 21.689], [2.04, 9.053, 23.273], [0.27, 6.033, 20.076], [2.347, 3.62, 17.818], [0.289, 6.467, 22.171], [5.541, 9.054, 23.274], [0.289, 1.217, 22.172], [2.04, 7.584, 21.881], [3.79, 10.347, 23.648], [5.767, 8.248, 17.402], [3.925, 6.286, 16.227], [3.65, 2.222, 18.473], [7.099, 1.033, 20.048], [7.289, 1.218, 22.174], [3.79, 6.468, 22.171], [2.176, 0.05, 16.3], [10.248, 9.01, 12.923], [0.237, 9.489, 16.302], [7.918, 6.162, 13.761], [3.89, 6.171, 19.907], [1.28, 6.406, 14.568], [2.159, 5.403, 16.069], [3.391, 3.975, 15.076], [8.869, 2.742, 11.488], [2.436, 2.461, 14.096], [8.915, 5.202, 15.198], [6.223, 8.251, 15.456], [6.194, 6.084, 14.867], [8.674, 5.678, 17.873], [5.55, 0.944, 15.744], [8.152, 9.743, 13.661], [5.991, 2.851, 15.485], [0.524, 8.848, 18.914], [2.202, 1.172, 10.792], [2.25, 9.752, 19.433], [7.422, 3.655, 19.634]]}, "structure_after_r2SCAN": {"cell_angstrom": [10.5, 10.5, 29.0], "elements": "O Si Si O O O Si O O O O Si O Si Si O Si Si O O O Si Si O O O O O O O O O Si O O O Si Si O O O Si O O O O Si O Si O Si O O O O Si O O Si Si O O Si Si O O Si O Si O O O Hf O O Hf O O Hf O O O Hf Hf Hf O O Hf O O Hf O O Hf O O O Hf O O O O O O Hf Hf O O O O O O O O O O O Hf Hf O O O O O O Hf Hf O O Hf O O Hf Hf Hf O O O O Hf O Hf Hf Hf O O In O O Sc O O Sc O Sc O O Sc Sc O O In Sc O", "tags": "11011110011110101111101110110111100101000000001100000110011111001001000012212211222112212211122211111112211121121222122111212212221122222111122111111111111111111111", "positions_angstrom": [[1.529, 2.508, 9.509], [2.058, 8.515, 9.466], [0.545, 3.571, 8.9], [0.737, 1.774, 12.466], [10.387, 4.484, 10.136], [1.782, 5.362, 17.766], [5.04, 1.731, 11.884], [4.433, 6.752, 5.313], [5.133, 9.379, 5.809], [8.855, 8.912, 10.529], [4.856, 5.463, 9.547], [9.426, 5.523, 10.865], [8.521, 7.368, 14.275], [8.955, 9.348, 6.95], [5.484, 9.225, 11.965], [5.259, 4.156, 5.369], [10.077, 8.273, 11.417], [9.283, 4.759, 16.234], [8.739, 0.607, 12.994], [5.125, 1.447, 10.27], [8.166, 4.909, 11.848], [8.358, 6.497, 8.203], [3.238, 8.829, 13.608], [6.184, 2.913, 12.131], [3.498, 2.042, 12.206], [4.256, 7.725, 7.751], [8.782, 6.459, 9.737], [9.991, 6.651, 11.884], [6.817, 6.023, 8.127], [4.038, 8.469, 12.246], [5.44, 0.291, 12.615], [10.152, 6.224, 16.276], [5.9, 0.241, 9.514], [9.848, 2.943, 7.926], [9.446, 10.3, 8.164], [6.667, 8.464, 12.721], [4.066, 5.213, 5.747], [9.721, 1.39, 12.028], [5.896, 3.523, 7.779], [5.955, 1.586, 5.854], [10.474, 4.151, 5.636], [6.244, 3.152, 6.234], [1.408, 8.662, 7.987], [2.59, 8.597, 5.746], [10.284, 9.016, 6.024], [8.441, 7.936, 7.524], [7.48, 3.438, 11.328], [10.076, 0.606, 10.588], [6.064, 0.06, 6.468], [7.864, 3.404, 6.047], [1.165, 8.214, 6.454], [2.559, 4.74, 5.3], [1.379, 4.453, 7.803], [7.5, 0.534, 9.674], [2.459, -0.216, 13.573], [1.242, 4.994, 6.251], [0.971, 6.608, 6.282], [2.738, 6.99, 9.498], [9.822, 7.71, 17.098], [8.956, 10.327, 9.704], [5.648, 9.37, 10.352], [7.1, 3.958, 9.867], [9.262, 3.897, 6.711], [3.867, 6.323, 8.54], [2.763, 9.895, 9.922], [5.434, 0.229, 7.967], [4.122, 8.143, 6.152], [0.875, 8.312, 10.535], [6.134, 4.733, 8.841], [9.126, 5.378, 7.353], [7.634, 10.082, 6.31], [3.843, 5.244, 7.346], [4.849, 4.066, 15.681], [5.163, 6.563, 21.522], [5.162, 9.287, 21.329], [0.109, 1.675, 17.147], [8.663, 6.563, 21.521], [6.915, 4.077, 23.283], [0.112, 7.136, 14.225], [6.653, 7.792, 19.576], [8.665, 9.286, 21.329], [-0.088, 1.636, 23.333], [8.663, 2.784, 22.91], [8.83, 3.83, 19.337], [5.211, 9.068, 19.171], [3.412, 4.077, 23.284], [8.661, 1.312, 21.521], [3.491, 6.458, 17.817], [3.412, 6.886, 23.336], [6.912, 1.635, 23.339], [6.909, 6.504, 18.214], [3.274, 0.7, 15.897], [5.251, -0.009, 17.463], [8.664, 8.033, 22.912], [-0.087, 6.885, 23.335], [-0.086, 9.328, 23.286], [5.102, 2.53, 17.531], [1.67, 3.938, 19.179], [-0.104, 3.604, 16.363], [1.407, 0.085, 17.769], [6.946, 5.142, 19.719], [2.509, 8.264, 17.124], [8.203, 7.632, 17.132], [-0.088, 4.078, 23.284], [1.664, 2.783, 22.91], [5.162, 3.804, 19.26], [0.724, 0.949, 15.352], [5.297, 5.107, 17.64], [6.913, 9.326, 23.286], [3.458, -0.083, 19.53], [4.389, 8.984, 14.792], [8.665, 4.037, 21.326], [-0.11, 2.572, 19.064], [1.664, 9.286, 21.329], [5.164, 4.037, 21.327], [5.164, 1.312, 21.523], [3.55, 7.832, 19.377], [5.164, 2.784, 22.91], [6.912, 5.448, 21.81], [6.88, 9.688, 15.266], [3.456, 2.654, 19.506], [8.655, 1.24, 17.289], [1.664, 1.312, 21.521], [2.05, 7.899, 14.264], [3.413, 1.636, 23.336], [3.413, 0.197, 21.812], [6.863, 1.18, 18.081], [6.914, 6.885, 23.337], [1.662, 4.037, 21.327], [1.663, 8.033, 22.911], [-0.1, 5.056, 19.713], [1.967, 2.681, 17.502], [-0.088, 5.447, 21.809], [5.164, 8.034, 22.912], [-0.088, 0.197, 21.81], [1.662, 6.564, 21.519], [3.413, 9.327, 23.287], [5.36, 7.663, 17.327], [3.49, 5.674, 15.904], [3.398, 1.273, 17.994], [6.709, 0.027, 19.627], [6.912, 0.198, 21.812], [3.412, 5.448, 21.809], [1.821, -0.834, 15.871], [10.188, 8.862, 12.896], [-0.086, 8.633, 15.829], [7.498, 5.717, 13.696], [3.518, 5.183, 19.599], [0.798, 5.358, 14.139], [1.746, 4.675, 15.773], [3.04, 3.356, 14.948], [8.799, 2.583, 11.401], [2.16, 1.741, 14.103], [8.427, 4.468, 14.935], [5.959, 7.9, 15.448], [5.828, 5.796, 14.81], [8.359, 4.847, 17.578], [5.233, 0.448, 15.292], [8.193, 9.391, 13.8], [5.546, 2.362, 14.905], [0.08, 8.056, 18.446], [2.067, 1.114, 10.836], [1.858, 8.902, 19.073], [7.023, 2.713, 19.291]]}, "run_times": ["melt and quench of 2 cells with the learned potential PET-MAD, 64 runs (164 atoms): 2,433 to 5,319 s each on 4 vCPUs (AMD EPYC, Intel Xeon).", "r²SCAN relaxation, 126 runs (164 atoms): 102 to 1,076 s each on 16 vCPUs (AMD EPYC, Intel Xeon).", "HSE06 single point, 4 runs (164 atoms): 652 to 1,494 s each on 16 vCPUs (AMD EPYC, Intel Xeon)."]}